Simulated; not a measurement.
{"material": "amorphous Hf₅₄Ta₃₈Si₈ oxide", "family": "amorphous high-κ oxides", "design": {"base": "Hf", "second": "Ta", "second_percent": 38, "third": "Si", "third_percent": 8, "fourth": null, "fourth_percent": 0, "nitrogen": 0}, "nominal_atomic_percent": {"Hf": 16.93, "O": 68.65, "Si": 2.51, "Ta": 11.91}, "method": "One cell of this glass, which learned potentials quenched from the melt and DFT then relaxed. One cell's values scatter about the glass's. Springs kept the hot anions from pairing. So fast a quench leaves more disorder than a real glass has, and the composition may really crystallise or unmix. VASP then calculated the cells in r²SCAN+rVV10 at one k-point, without spin. A cell counts as relaxed if no force is over 0.15 eV/Å. A learned potential proposes how the ions follow a strain or a field, and directions in which it slides are pinned. That can leave one cell's modulus a fifth too high. The moduli are Voigt's averages, an upper bound. Neighbours are counted within 1.32 times the cation's usual distance to its three nearest anions, and their means are over the cations. The mean bond length averages each kind of bond's median. The formation energy is from the elements' crystals and molecules, whose runs had their own cutoff and k-meshes, with no correction. The electrons' responses are plain r²SCAN's. The spectrum is of independent electrons on a finer mesh, with the empty bands raised by HSE06's shift. Tauc's line is fitted where α is 30,000 to 200,000 per cm, and no gap is given where it ends well below the cells' lowest transitions. The index is at 633 nm, from ε∞ in a finite field, with that spectrum's dispersion.", "check_against_measurements": {"summary": "Against measurements on dense films and bulk glasses of oxides and oxynitrides, this method's mean error, and its root-mean-square error in a change, were: density 1% low and 5% (45 cases); Young's modulus 18% low and 21% (29 cases); index 1% high and 3% (34 cases); dielectric constant κ 3% low and 37% (76 cases); Tauc gap 13% low and 23% (31 cases, and 1 with no value). Over amorphous materials of all sorts, they were 1% high and 2% for 50 bond lengths, and 1% high and 13% for 53 coordination numbers. No formation energy or thermal conductivity was compared.", "properties": {"density": {"bar": "met", "least_change_taken_as_resolved": "12%"}, "Young's modulus": {"bar": "missed, with an error in a change of 21% (23% among films), against a bar of 11% and 64% for predicting no change", "least_change_taken_as_resolved": "26%"}, "refractive index": {"bar": "missed, with an error in a change of 4.1% among films, against a bar of 3.5% and 19% for predicting no change", "least_change_taken_as_resolved": "7%"}, "dielectric constant κ": {"bar": "missed, with an error in a change of 37% (45% among films), against a bar of 15% and 90% for predicting no change", "least_change_taken_as_resolved": "57%"}, "Tauc gap": {"bar": "missed, with an error in a change of 23%, against a bar of 9% and 39% for predicting no change", "least_change_taken_as_resolved": "26%"}, "mean bond length": {"bar": "missed, with an error in a change of 2.7% among films, against a bar of 2% and 22% for predicting no change", "least_change_taken_as_resolved": "4%"}, "mean coordination number": {"bar": "missed, with an error in a change of 13% (15% among films), against a bar of 10% and 69% for predicting no change", "least_change_taken_as_resolved": "17%"}}}, "atoms_in_the_cell": {"Hf": 17, "O": 68, "Si": 2, "Ta": 12}, "density_g_per_cm3": 7.914, "youngs_modulus_gpa": 109.611, "mean_coordination": 5.903, "mean_bond_length_angstrom": 2.027, "formation_energy_ev_per_atom": -3.354, "static_dielectric_constant": 15.681, "refractive_index": 2.02, "tauc_gap_ev": 4.978, "bulk_modulus_gpa": 77.877, "shear_modulus_gpa": 43.31, "electronic_dielectric_constant": 3.945, "hse06_gap_between_levels_at_gamma_ev": 4.784, "failures": [], "structure_from_the_learned_potential": {"cubic_cell_side_angstrom": 11.124, "positions_angstrom": {"Hf": [[9.541, 8.468, 10.959], [0.044, 4.422, 8.088], [6.181, 0.336, 5.734], [3.268, 9.58, 4.664], [5.97, 1.144, 2.227], [1.81, 4.822, 0.03], [6.699, 8.62, 3.085], [2.073, 9.868, 9.728], [11.064, 9.345, 7.403], [7.697, 6.388, 8.283], [8.537, 2.51, 4.827], [6.674, 2.295, 8.149], [9.462, 7.045, 2.683], [3.56, 2.915, 6.999], [7.745, 10.124, 8.931], [2.871, 1.564, 0.713], [4.958, 9.687, 0.269]], "O": [[8.282, 8.265, 1.528], [10.938, 10.148, 2.726], [1.543, 2.3, 2.939], [10.482, 2.621, 8.517], [8.793, 10.339, 10.896], [8.692, 8.331, 4.043], [4.678, 8.357, 3.83], [6.504, 11.08, 7.715], [0.551, 5.416, 6.343], [10.894, 7.791, 1.452], [2.566, 6.403, 1.194], [6.878, 4.428, 8.436], [9.675, 3.87, 5.772], [10.122, 1.324, 4.349], [3.939, 9.072, 9.431], [4.833, 5.364, 2.378], [0.459, 9.265, 10.821], [5.35, 6.757, 8.399], [9.466, 5.476, 7.781], [6.864, 3.971, 4.672], [6.801, 6.645, 3.236], [8.862, 5.522, 3.985], [2.565, 0.7, 9.947], [2.787, 6.367, 4.106], [10.998, 6.632, 4.242], [3.922, 1.549, 2.712], [2.738, 6.669, 6.854], [7.962, 6.624, 6.161], [0.503, 5.271, 9.746], [9.807, 9.22, 8.9], [6.445, 9.486, 10.18], [9.109, 3.169, 10.858], [3.516, 3.59, 0.862], [0.221, 4.614, 1.401], [3.01, 2.568, 5.133], [5.569, 4.87, 10.912], [4.462, 11.12, 4.843], [7.642, 1.209, 1.199], [1.487, 2.782, 10.753], [10.782, 0.808, 10.416], [6.087, 3.35, 1.904], [10.255, 1.805, 1.624], [7.491, 8.479, 7.688], [3.208, 5.338, 9.71], [2.354, 8.646, 2.861], [0.908, 11.049, 8.172], [9.384, 10.163, 6.453], [6.936, 1.21, 4.028], [4.272, 4.656, 7.176], [2.853, 9.477, 0.489], [8.588, 3.309, 2.884], [8.631, 5.43, 1.534], [1.79, 2.97, 7.989], [1.717, 8.508, 8.273], [1.493, 0.214, 1.417], [6.022, 10.246, 2.066], [5.053, 7.957, 1.362], [1.978, 0.191, 4.15], [7.882, 1.194, 9.442], [6.859, 9.567, 5.058], [8.518, 7.105, 9.922], [4.698, 0.648, 0.478], [4.806, 2.88, 8.972], [10.203, 7.739, 6.418], [4.09, 9.021, 6.542], [1.52, 8.733, 5.539], [5.229, 1.88, 6.705], [7.741, 1.862, 6.51]], "Si": [[4.958, 4.279, 1.142], [2.764, 1.636, 3.868]], "Ta": [[3.769, 7.029, 2.459], [0.161, 0.901, 2.964], [1.514, 6.833, 5.344], [3.751, 7.867, 7.892], [9.709, 5.762, 5.691], [9.687, 3.821, 1.355], [1.136, 9.343, 1.557], [8.378, 8.66, 5.947], [7.13, 4.793, 3.101], [4.876, 4.852, 9.031], [8.975, 1.149, 11.031], [0.827, 1.628, 9.2]]}}, "structure_relaxed_by_dft": {"cubic_cell_side_angstrom": 11.004, "positions_angstrom": {"Hf": [[9.479, 8.308, 10.802], [0.035, 4.365, 7.972], [6.143, 0.306, 5.662], [3.29, 9.587, 4.552], [5.769, 1.039, 2.42], [1.717, 4.831, 0.053], [6.709, 8.457, 2.996], [2.083, 9.804, 9.623], [11.0, 9.272, 7.24], [7.595, 6.299, 8.159], [8.508, 2.51, 4.863], [6.509, 2.198, 8.1], [9.411, 6.832, 2.619], [3.469, 2.894, 6.952], [7.719, 9.999, 8.834], [2.775, 1.596, 0.737], [4.943, 9.57, 0.276]], "O": [[8.214, 8.068, 1.494], [10.804, 9.942, 2.718], [1.398, 2.333, 2.826], [10.281, 2.592, 8.426], [8.703, 10.159, 10.825], [8.677, 8.173, 3.956], [4.617, 8.255, 3.792], [6.433, 10.946, 7.649], [0.681, 5.474, 6.333], [10.817, 7.618, 1.384], [2.534, 6.397, 1.172], [6.761, 4.364, 8.313], [9.771, 3.811, 5.799], [10.055, 1.268, 4.398], [3.983, 9.156, 9.292], [4.84, 5.259, 2.358], [0.48, 9.14, 10.675], [5.295, 6.748, 8.3], [9.374, 5.457, 7.673], [6.782, 3.887, 4.726], [6.686, 6.526, 3.363], [8.802, 5.359, 3.95], [2.514, 0.755, 9.861], [2.776, 6.128, 3.999], [10.922, 6.539, 4.155], [3.796, 1.756, 2.673], [2.972, 6.792, 6.583], [7.894, 6.539, 6.044], [0.424, 5.263, 9.645], [9.75, 9.098, 8.771], [6.426, 9.323, 10.066], [8.943, 3.099, 10.765], [3.427, 3.604, 0.807], [0.106, 4.703, 1.454], [2.851, 2.676, 5.088], [5.534, 4.785, 10.768], [4.636, 0.048, 4.329], [7.422, 1.132, 1.25], [1.339, 2.787, 10.7], [10.608, 0.753, 10.323], [5.979, 3.218, 1.909], [10.052, 1.709, 1.639], [7.424, 8.376, 7.573], [3.125, 5.34, 9.617], [2.329, 8.51, 2.905], [0.926, 10.943, 8.064], [9.319, 10.08, 6.349], [7.018, 1.17, 4.046], [4.175, 4.641, 7.07], [2.853, 9.286, 0.485], [8.454, 3.202, 2.909], [8.373, 5.292, 1.538], [1.716, 2.984, 7.937], [1.828, 8.441, 8.14], [1.485, 0.15, 1.434], [5.995, 10.079, 2.034], [5.092, 7.81, 1.345], [1.967, 0.289, 4.131], [7.725, 1.148, 9.396], [6.806, 9.426, 4.963], [8.426, 6.973, 9.8], [4.579, 0.608, 0.574], [4.657, 2.865, 8.863], [10.138, 7.653, 6.312], [4.15, 9.286, 6.424], [1.511, 8.724, 5.461], [5.059, 1.748, 6.608], [7.63, 1.839, 6.495]], "Si": [[4.91, 4.184, 1.108], [2.624, 1.793, 3.799]], "Ta": [[3.773, 6.936, 2.46], [0.116, 0.812, 2.957], [1.572, 6.798, 5.223], [3.824, 7.998, 7.72], [9.663, 5.717, 5.621], [9.525, 3.743, 1.379], [1.141, 9.154, 1.531], [8.314, 8.553, 5.839], [6.963, 4.678, 3.114], [4.781, 4.859, 8.915], [8.774, 1.084, 0.013], [0.731, 1.617, 9.139]]}}, "run_times": ["melt and quench on the learned potential PET-MAD-S 1.6 (with VASP's single points, to correct its pressure), 6 runs (99 to 102 atoms): 6,187 to 8,347 s each on 4 vCPUs (AMD EPYC).", "r²SCAN+rVV10 relaxation in VASP, 6 runs (99 to 102 atoms): 385 to 1,902 s each on 16 vCPUs (AMD EPYC, Intel Xeon).", "r²SCAN response to a field in VASP, 4 runs (99 to 102 atoms): 1,108 to 2,373 s each on 16 vCPUs (AMD EPYC, Intel Xeon).", "r²SCAN+rVV10 force constants in VASP, 4 runs (99 to 102 atoms): 701 to 1,036 s each on 16 vCPUs (AMD EPYC, Intel Xeon).", "r²SCAN+rVV10 elastic constants in VASP, 5 runs (99 to 102 atoms): 807 to 1,515 s each on 16 vCPUs (AMD EPYC, Intel Xeon).", "HSE06 levels in VASP, 4 runs (99 to 102 atoms): 252 to 346 s each on 16 vCPUs (AMD EPYC, Intel Xeon).", "r²SCAN optical spectrum in VASP, 4 runs (99 to 102 atoms): 746 to 1,171 s each on 16 vCPUs (AMD EPYC).", "r²SCAN+rVV10 elastic constants in VASP, with no result: 1,019 s on 16 vCPUs (AMD EPYC)."]}